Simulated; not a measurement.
{"formula": "Zn3In2S6", "space_group": "P3m1", "property": "the gap and the moments in a hybrid functional", "method": {"name": "a hybrid functional, starting from the crystal as relaxed in r²SCAN+rVV10", "program": "dft", "settings": {"hybrid": "PBE0"}, "run_in": "PBE0", "as_run": ["The DFT code calculated the crystal as relaxed in r²SCAN+rVV10, with no atom moved, in PBE0, which has 25% exact exchange at every range, with the rest of exchange and correlation from PBE."], "in_general": "Bands and any moments are made self-consistent in the hybrid from the ground state's magnetic order, with atoms held and without spin–orbit coupling. The less a crystal screens, the more exact exchange it needs. In our tests against 125 nonmagnetic solids' measured gaps, HSE06 was mostly nearer where PBE0 gave under 5 eV, which averaged 0.5 too wide. PBE0 was nearer above. Beyond 6.5 eV both fell short. The DFT code gives the levels and the moments, and our own scripts find the band edges among them."}, "notes": ["The DFT code calculated the crystal as relaxed in r²SCAN+rVV10, with no atom moved, in PBE0, which has 25% exact exchange at every range, with the rest of exchange and correlation from PBE."], "structure": {"cell": {"a": 3.859, "c": 18.157}, "sites": [["Zn", "1a", 0, 0, 0], ["Zn", "1a", 0, 0, 0.4221], ["Zn", "1b", "1/3", "2/3", 0.5892], ["In", "1b", "1/3", "2/3", 0.1845], ["In", "1c", "2/3", "1/3", 0.7957], ["S", "1a", 0, 0, 0.2401], ["S", "1a", 0, 0, 0.556], ["S", "1a", 0, 0, 0.8764], ["S", "1b", "1/3", "2/3", 0.0461], ["S", "1b", "1/3", "2/3", 0.3847], ["S", "1b", "1/3", "2/3", 0.7232]], "relaxed_in": "r²SCAN+rVV10", "starting_structure": "a calculated one from the Materials Project"}, "values": {"band_gap_by_PBE0_in_eV": 1.38}, "notes_on_the_results": {"notes": ["Band gap (PBE0): 1.38 eV, direct, at Γ. r²SCAN+rVV10's own gap is 0.32 eV, and direct."]}, "run_times": {"this_calculation": ["PBE0 single point (11 atoms, 98 k-points): 30 s on 16 vCPUs (AMD EPYC).", "PBE0 single point with band energies (11 atoms, 98 k-points, bands at 1 k-point): 61 s on 16 vCPUs (Intel Xeon).", "Together these used 24 vCPU-minutes."]}}